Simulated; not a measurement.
{"material": "amorphous SiO₂/largely crystalline HfO₂ with an oxide layer of 50% La and 50% Nb", "family": "dipole layers between amorphous silica and largely crystalline hafnia", "design": {"dopant": "La", "codopant": "Nb", "share": 50}, "added_cations_1e14_per_cm2": {"La": 3.63, "Nb": 3.63}, "method": "Learned potentials made this structure. NEP89 quenched the two films, and PET-MAD relaxed them, and then, with every mass set to 25 u, melted the middle of the stack at 5000 K, held it at 3200 K for 4.5 ps, cooled it to 1400 K in 9 ps and then to 100 K, and relaxed it. r²SCAN at 500 eV (PAW, Γ point, dipole correction) then relaxed it for up to 12 steps, towards 0.12 eV/Å. Atoms tagged 0 stayed where the potentials put them, and those tagged 2 moved as one body. The undoped stacks' and crystalline oxides' values were calculated beforehand in the DFT code, with the same PAW files. A threshold shift is the vacuum step of a blank, which is the same stack with a layer of HfO₂, less this stack's.", "check_against_measurements": "This method missed its check: for six elements, differences between mean shifts were 0.32 V off, where 0.25 was allowed and predicting no change gives 0.44. That supports a large change's direction, and not its size. The other quantities are unchecked. No measured shift was compared for Nb.", "limits": "There is no silicon channel, gate metal or fixed charge, and the layer was put at the interface by hand. The potentials have no explicit long-range electrostatics. PET-MAD's energies favour large dipoles more than r²SCAN's do, so it probably exaggerates differences between layers. The slab's free faces can set its gap. The melt's height is fixed by an assumed volume for each oxide, which the added thickness mostly repeats.", "note": "This is one small glass. Its step scatters from glass to glass by 0.6 to 1.2 V, depending on the layer, so only the mean of many is a prediction. A state's shares are as the DFT code divides it among the atoms, and another division would give other shares.", "zero_of_the_shifts": "The blank only adds HfO₂ to HfO₂, which should shift nothing, yet its vacuum step lies 0.26 ± 0.05 V from that of the stack with no layer, for an unknown cause. So the zero of these shifts is unsure by about that much, and those from the blank were mostly more negative than the measured ones.", "threshold_shift_of_all_cells_V": {"mean": -0.347, "standard_error": 0.067, "cells": 127, "mean_from_the_stack_with_no_layer": -0.077}, "r2SCAN": {"vacuum_step_hafnia_less_silica_eV": -1.047, "slab_gap_eV": 3.411, "highest_filled_state_shares": {"O": 0.93, "Si": 0.03, "Hf": 0.0, "Nb": 0.01, "La": 0.03}, "lowest_empty_state_shares": {"O": 0.32, "Si": 0.02, "Hf": 0.03, "Nb": 0.62, "La": 0.01}, "threshold_shift_V": -0.524, "largest_force_left_eV_per_angstrom": 0.089, "dopants": {"La": {"effective_coordination_number": 5.01, "oxygen_bond_angstrom": 2.401, "share_of_its_oxygens_on_Si": 0.3, "share_of_its_oxygens_on_Hf": 0.61}, "Nb": {"effective_coordination_number": 4.25, "oxygen_bond_angstrom": 1.892, "share_of_its_oxygens_on_Si": 0.5, "share_of_its_oxygens_on_Hf": 0.39}}, "Si_O_Si_bridges": 42, "oxygens_on_one_Si": 12, "O_O_bonds": 0}, "structure_from_the_learned_potentials": {"cell_angstrom": [10.5, 10.5, 30.0], "elements": "O Si Si O O Si Si O O Si O O O O O O Si Si O O O O O Si O O O O O Si O O Si Si Si O O O O O Si O Si O O Si O Si O O O O O O Si Si Si O Si O Si O O O O O Si Si Si O O O O O O O Hf O O Hf Hf O Hf O Hf O O Hf O O O Hf O O Hf O Hf O O Hf O O O O Hf O O O Hf Hf O O O Hf O Hf O Hf O O O Hf O Hf O Hf O O O Hf O O Hf O O Hf O Hf O O O Hf O O O Nb O O O O O Nb O O La La O La La O O O Nb O O Nb O O", "tags": "011101101001001000001100111100000101100011010011010001100011010011011000122121121211212112122221111211222212211222212111211221121211122122112122111111111111111111111111", "positions_angstrom": [[3.617, 1.126, 7.556], [9.978, 1.818, 11.755], [6.429, 1.45, 10.935], [7.649, 0.801, 10.122], [2.63, 7.328, 5.729], [6.071, 8.412, 12.854], [2.463, 1.982, 11.684], [6.095, 4.151, 5.966], [6.086, 7.578, 14.246], [1.507, 3.139, 6.352], [9.418, 0.23, 6.183], [1.37, 7.694, 10.048], [2.141, 4.634, 6.113], [0.182, 6.115, 6.175], [6.124, 2.917, 10.337], [10.441, 2.784, 6.02], [6.279, 2.517, 6.156], [1.749, 6.162, 6.505], [7.219, 9.412, 7.035], [8.988, 1.961, 8.106], [2.815, 0.396, 12.06], [9.044, 3.116, 11.72], [2.459, 2.173, 5.455], [8.832, 9.543, 7.136], [2.142, 2.942, 14.838], [3.77, 8.874, 10.558], [7.38, 9.356, 12.803], [1.821, 7.585, 13.637], [9.32, 8.074, 6.74], [2.61, 7.685, 8.825], [4.846, 8.746, 6.496], [6.202, 2.205, 7.755], [6.778, 5.261, 6.957], [7.214, 6.554, 14.898], [9.443, 6.507, 7.111], [10.218, 1.174, 10.3], [5.114, 0.524, 10.696], [1.699, 2.822, 7.947], [9.465, 6.393, 8.743], [7.808, 2.2, 5.705], [8.397, 10.291, 13.669], [5.78, 7.49, 11.495], [3.26, 8.761, 6.272], [9.646, 8.216, 11.025], [5.09, 1.649, 5.44], [9.194, 1.832, 6.481], [2.687, 1.904, 10.1], [4.143, 10.109, 11.582], [9.324, 9.931, 8.634], [4.213, 4.546, 14.755], [3.969, 6.852, 9.138], [2.619, 8.9, 7.75], [6.53, 4.688, 8.456], [6.644, 1.492, 12.496], [3.548, 3.254, 14.072], [3.077, 2.262, 8.583], [6.088, 8.315, 7.402], [6.265, 6.781, 6.912], [10.232, 7.022, 10.154], [0.968, 2.194, 12.225], [3.602, 1.123, 5.925], [3.318, 3.133, 12.434], [8.343, 5.433, 6.612], [1.749, 6.509, 8.113], [7.456, 3.753, 13.672], [9.421, 0.614, 12.693], [5.746, 3.326, 8.834], [9.016, 0.86, 9.281], [4.949, 7.785, 10.113], [5.972, 8.356, 9.035], [3.092, 10.142, 5.422], [4.138, 3.494, 8.683], [9.64, 6.089, 20.02], [0.339, 7.9, 22.554], [0.387, 9.651, 24.509], [1.417, 0.987, 18.944], [1.753, 9.65, 23.034], [6.382, 2.811, 16.132], [6.238, 4.429, 18.472], [7.002, 2.643, 23.053], [0.266, 7.852, 20.281], [5.591, 0.898, 22.564], [5.611, 4.495, 20.403], [9.362, 0.697, 18.89], [9.594, 4.394, 24.145], [0.83, 8.813, 16.339], [8.446, 9.647, 24.574], [0.14, 4.379, 20.479], [2.983, 10.392, 17.135], [8.113, 4.393, 22.766], [3.457, 2.88, 17.188], [7.002, 6.144, 23.052], [3.189, 9.648, 24.568], [8.448, 6.147, 24.574], [1.753, 2.649, 23.031], [6.87, 9.643, 20.925], [5.746, 7.85, 20.439], [3.74, 4.098, 19.846], [9.286, 4.174, 16.923], [7.005, 9.645, 23.048], [1.556, 9.676, 20.839], [3.816, 5.857, 17.419], [5.632, 2.643, 24.525], [5.586, 4.392, 22.566], [1.752, 6.15, 23.034], [2.868, 7.9, 22.75], [9.484, 2.834, 20.239], [8.117, 7.895, 22.761], [9.592, 7.896, 24.144], [2.776, 5.959, 19.143], [3.85, 1.238, 19.688], [5.588, 7.889, 22.566], [8.447, 2.643, 24.578], [9.594, 0.896, 24.143], [5.633, 6.141, 24.525], [2.742, 9.89, 19.138], [0.337, 4.398, 22.553], [5.646, 0.795, 20.372], [6.889, 7.939, 18.812], [6.839, 6.07, 20.91], [0.389, 2.649, 24.51], [2.602, 2.676, 19.018], [6.388, 2.656, 20.864], [4.335, 4.397, 24.146], [5.632, 9.645, 24.515], [0.473, 4.078, 15.892], [1.554, 6.152, 20.906], [2.87, 0.897, 22.748], [9.412, 9.275, 14.41], [4.335, 7.896, 24.146], [8.382, 7.162, 15.905], [6.749, 0.642, 18.767], [0.043, 1.002, 20.43], [2.866, 4.402, 22.75], [0.388, 6.147, 24.511], [8.151, 9.593, 19.104], [0.341, 0.903, 22.552], [4.337, 0.896, 24.145], [1.946, 7.888, 18.925], [1.489, 2.668, 20.918], [8.119, 0.896, 22.758], [4.965, 4.342, 16.725], [3.19, 2.648, 24.561], [3.19, 6.15, 24.566], [9.564, 8.107, 18.323], [9.548, 8.681, 16.368], [1.768, 0.17, 14.593], [1.354, 4.39, 18.807], [1.221, 5.788, 16.216], [8.441, 10.027, 16.94], [4.39, 6.428, 20.202], [2.106, 1.166, 15.989], [4.792, 9.428, 12.895], [4.606, 2.02, 14.298], [0.78, 9.019, 12.519], [8.302, 2.038, 17.462], [4.466, 9.347, 19.979], [2.614, 7.43, 15.641], [8.098, 5.966, 18.143], [7.748, 0.854, 14.734], [8.066, 6.176, 13.539], [9.535, 9.435, 20.614], [6.539, 2.321, 14.29], [10.0, 5.727, 11.269], [6.475, 5.6, 15.948], [9.096, 4.801, 12.693], [0.494, 1.989, 16.531], [10.277, 4.422, 13.987]]}, "structure_after_r2SCAN": {"cell_angstrom": [10.5, 10.5, 30.0], "elements": "O Si Si O O Si Si O O Si O O O O O O Si Si O O O O O Si O O O O O Si O O Si Si Si O O O O O Si O Si O O Si O Si O O O O O O Si Si Si O Si O Si O O O O O Si Si Si O O O O O O O Hf O O Hf Hf O Hf O Hf O O Hf O O O Hf O O Hf O Hf O O Hf O O O O Hf O O O Hf Hf O O O Hf O Hf O Hf O O O Hf O Hf O Hf O O O Hf O O Hf O O Hf O Hf O O O Hf O O O Nb O O O O O Nb O O La La O La La O O O Nb O O Nb O O", "tags": "011101101001001000001100111100000101100011010011010001100011010011011000122121121211212112122221111211222212211222212111211221121211122122112122111111111111111111111111", "positions_angstrom": [[3.617, 1.126, 7.556], [10.114, 1.78, 11.678], [6.489, 1.425, 10.891], [7.729, 0.803, 10.111], [2.63, 7.328, 5.729], [6.194, 8.36, 12.8], [2.574, 1.934, 11.661], [6.095, 4.151, 5.966], [6.246, 7.527, 14.196], [1.507, 3.139, 6.352], [9.418, 0.23, 6.183], [1.401, 7.707, 10.035], [2.141, 4.634, 6.113], [0.182, 6.115, 6.175], [6.142, 2.896, 10.324], [10.441, 2.784, 6.02], [6.279, 2.517, 6.156], [1.749, 6.162, 6.505], [7.219, 9.412, 7.035], [8.988, 1.961, 8.106], [2.931, 0.365, 12.039], [9.17, 3.066, 11.613], [2.459, 2.173, 5.455], [8.832, 9.543, 7.136], [2.367, 2.904, 14.737], [3.812, 8.844, 10.591], [7.502, 9.297, 12.711], [2.158, 7.605, 13.495], [9.32, 8.074, 6.74], [2.61, 7.685, 8.825], [4.846, 8.746, 6.496], [6.202, 2.205, 7.755], [6.778, 5.261, 6.957], [7.405, 6.477, 14.751], [9.443, 6.507, 7.111], [10.35, 1.166, 10.21], [5.198, 0.471, 10.649], [1.699, 2.822, 7.947], [9.465, 6.393, 8.743], [7.808, 2.2, 5.705], [8.57, 10.196, 13.546], [5.836, 7.432, 11.462], [3.26, 8.761, 6.272], [9.685, 8.189, 11.018], [5.09, 1.649, 5.44], [9.194, 1.832, 6.481], [2.721, 1.842, 10.074], [4.256, 10.076, 11.583], [9.324, 9.931, 8.634], [4.55, 4.412, 14.582], [3.969, 6.852, 9.138], [2.619, 8.9, 7.75], [6.53, 4.688, 8.456], [6.747, 1.444, 12.438], [3.783, 3.145, 13.973], [3.077, 2.262, 8.583], [6.088, 8.315, 7.402], [6.265, 6.781, 6.912], [10.262, 6.999, 10.146], [1.082, 2.172, 12.194], [3.602, 1.123, 5.925], [3.496, 3.063, 12.348], [8.343, 5.433, 6.612], [1.749, 6.509, 8.113], [7.707, 3.64, 13.649], [9.562, 0.549, 12.57], [5.746, 3.326, 8.834], [9.082, 0.864, 9.272], [4.967, 7.754, 10.114], [5.972, 8.356, 9.035], [3.092, 10.142, 5.422], [4.138, 3.494, 8.683], [9.983, 5.936, 19.799], [0.692, 7.739, 22.293], [0.74, 9.49, 24.248], [1.78, 0.838, 18.631], [2.106, 9.489, 22.773], [6.617, 2.658, 16.064], [6.55, 4.308, 18.262], [7.355, 2.482, 22.792], [0.601, 7.702, 20.017], [5.944, 0.737, 22.303], [5.938, 4.352, 20.174], [9.75, 0.493, 18.628], [9.947, 4.233, 23.884], [1.073, 8.822, 16.135], [8.799, 9.486, 24.313], [0.468, 4.22, 20.218], [3.32, 10.175, 16.853], [8.466, 4.232, 22.505], [3.743, 2.734, 16.971], [7.355, 5.983, 22.791], [3.542, 9.487, 24.308], [8.801, 5.986, 24.313], [2.106, 2.488, 22.77], [7.214, 9.486, 20.677], [6.073, 7.699, 20.187], [4.07, 3.968, 19.607], [9.574, 4.091, 16.799], [7.358, 9.484, 22.787], [1.906, 9.55, 20.559], [4.112, 5.783, 17.176], [5.985, 2.482, 24.264], [5.94, 4.232, 22.305], [2.105, 5.989, 22.773], [3.221, 7.739, 22.489], [9.845, 2.663, 19.94], [8.47, 7.734, 22.5], [9.945, 7.735, 23.883], [3.101, 5.819, 18.906], [4.199, 1.085, 19.421], [5.941, 7.728, 22.304], [8.8, 2.482, 24.317], [9.947, 0.736, 23.882], [5.986, 5.98, 24.264], [3.109, 9.747, 18.857], [0.69, 4.237, 22.292], [5.98, 0.645, 20.133], [7.197, 7.826, 18.557], [7.185, 5.922, 20.64], [0.742, 2.488, 24.249], [2.942, 2.537, 18.811], [6.726, 2.507, 20.614], [4.688, 4.236, 23.885], [5.985, 9.484, 24.254], [0.766, 4.036, 15.779], [1.894, 6.0, 20.648], [3.224, 0.736, 22.487], [9.612, 9.165, 14.228], [4.688, 7.735, 23.885], [8.627, 7.045, 15.703], [7.119, 0.522, 18.566], [0.421, 0.812, 20.159], [3.22, 4.241, 22.489], [0.741, 5.986, 24.25], [8.477, 9.451, 18.897], [0.694, 0.742, 22.291], [4.69, 0.735, 23.884], [2.288, 7.748, 18.658], [1.835, 2.502, 20.66], [8.472, 0.735, 22.497], [5.25, 4.222, 16.566], [3.543, 2.487, 24.3], [3.543, 5.989, 24.305], [9.895, 7.961, 18.117], [9.805, 8.557, 16.177], [1.954, 0.162, 14.44], [1.684, 4.241, 18.544], [1.494, 5.762, 16.067], [8.676, 9.867, 16.731], [4.722, 6.282, 19.955], [2.344, 1.065, 15.87], [4.933, 9.397, 12.881], [4.768, 1.865, 14.231], [0.964, 8.961, 12.412], [8.666, 1.907, 17.265], [4.817, 9.205, 19.724], [2.912, 7.457, 15.528], [8.387, 5.84, 17.944], [7.952, 0.757, 14.628], [8.153, 6.101, 13.344], [9.883, 9.282, 20.402], [6.727, 2.221, 14.225], [10.146, 5.686, 11.211], [6.724, 5.484, 15.796], [9.256, 4.718, 12.626], [0.729, 1.916, 16.383], [10.475, 4.409, 13.908]]}, "run_times": ["melt and quench of 2 cells with the learned potential PET-MAD, 64 runs (168 atoms): 2,417 to 5,120 s each on 4 vCPUs (AMD EPYC, Intel Xeon).", "r²SCAN relaxation, 127 runs (168 atoms): 125 to 1,059 s each on 16 vCPUs (AMD EPYC, Intel Xeon).", "HSE06 single point, 4 runs (168 atoms): 414 to 1,059 s each on 16 vCPUs (AMD EPYC, Intel Xeon)."]}